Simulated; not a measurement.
{"fragment": "CH2C(O)CHCHC(CC)CC", "formula": "C9H4O", "face": "Ru(10-11)", "about": "Part of a network of reactions for the thermal atomic layer deposition of Ru on itself. The slab was cut from the crystal at rev-vdW-DF2's lattice (a = 2.711, c = 4.276 Å), and is 6.5 Å thick, with its lowest 50% of atoms held. In rev-vdW-DF2 its surface energy is 10% above that of the lowest face that was tried, (0001). In rev-vdW-DF2's tests of this slab with Cl, CO and an adatom, a finer k-mesh than the energies' moved an energy of adsorption by up to 0.02 eV (1.0%), a wider cell (where the site was the same) by 0.008 eV (0.4%), and more held layers by 0.09 eV (4.8%), where the percentages are of those energies' mean size.", "method": "Plane-wave PAW DFT. rev-vdW-DF2 made the structures and vibrations, from starts that learned potentials proposed, and r²SCAN+rVV10, optB88-vdW and RPBE are single points on those structures. optB88-vdW is close kin to rev-vdW-DF2, so their agreement shows little, and RPBE has no dispersion, so it binds large fragments too weakly. A star marks what is adsorbed. Each fragment is alone in its cell on a clean face, where a film that grows is crowded and rough. Energies are electronic, with no zero-point energy unless they say so. The slab is Ru96, with its lowest 48 atoms held, in a cell of 1.59 nm² by 22.5 Å, with a dipole correction. Its k-mesh is 2×2 shifted for structures and 2×2 shifted for energies, which are extrapolated from a Gaussian smearing of 0.2 eV. Each energy had a search for lower electronic states. rev-vdW-DF2's also tested for a magnet, and the other methods have spin only where it found one. Free molecules and solids were relaxed in rev-vdW-DF2 too, in cells and meshes of their own, and each method has one cutoff for them and the slab. Atoms count as bonded within 1.22 times the sum of their covalent radii plus 0.1 Å, and hollows of different stacking aren't told apart. Wavenumbers are with the slab held still, so by the reduced mass the stretch of a bond to one of its atoms is too low, by up to about half where that atom is much the lighter.", "search": "The learned potential PET-MAD relaxed 112 starts, which were made by docking it at random sites. It then tried 96 changes to the lowest. Another learned potential relaxed 144 more starts. DFT relaxed 4 of the proposed structures.", "known_errors": ["Against 9 binding energies of H, O and small molecules on Ru, Rh and Ir, derived from measurements, the mean absolute error was 0.33 eV (29% of the mean size) in rev-vdW-DF2, 0.49 (43%) in r²SCAN+rVV10, 0.33 (29%) in optB88-vdW and 0.29 (25%) in RPBE. In rev-vdW-DF2, all of them were too strong. RPBE's error is mostly that of NH₃ and two alkanes, which it binds too weakly or not at all. In rev-vdW-DF2, 7 differences between them of over 0.2 eV (0.61 on average) were 25% off, and 100% had the right sign. So rev-vdW-DF2 missed our pass mark (0.2 eV and 25%, with differences under 50% off and 85% right in sign). Trends between faces are barely tested. No measured case had a halogen, a precursor or a large ligand, or was on Mo or a compound.", "A random 75 early fragments were searched again, about three times as hard and from another seed. In rev-vdW-DF2 that found a state over 0.1 eV lower (3% of a mean formation energy) in 6 of them, by at most 0.8 eV. The larger ones among them had had about 50 to 65 starts on PET-MAD, where later ones have 112."], "first_starts_that_became_something_else_on_PET-MAD": {"cyclo[C(C)C(CC)CHCHC(O)CH2]*": 5, "cyclo[C(CC)CCCH2C(O)CHCH]*": 2, "CH2C(O)CHCH(CC)CCC*": 1, "cyclo[C(O)CH(CHC(CC)2)CH2]*": 1, "others": 3}, "formation_energy_eV": {"reaction": "9 CH4(g) + H2O(g) → CH2C(O)CHCHC(CC)CC* + 17 H2(g)", "rev-vdW-DF2": 8.96, "r²SCAN+rVV10": 9.91, "optB88-vdW": 9.29, "RPBE": 12.68, "range": "3.72 eV, 36% of their mean size (0.95 eV without RPBE)", "signs": "agree"}, "in_rev-vdW-DF2": {"bonded": "C to 4 Ru; C to 2 Ru (×2); C to 1 Ru (×4); C to 3 Ru; O to 2 Ru", "bonds_to_the_slab_Å": {"C1–Ru(s)": [2.04, 2.11, 2.24, 2.4], "C2–Ru(s)": [2.1, 2.14], "C3–Ru(s)": [2.18], "C4–Ru(s)": [2.17, 2.23], "C5–Ru(s)": [2.04, 2.12, 2.18], "C6–Ru(s)": [2.26], "C8–Ru(s)": [2.19], "C11–Ru(s)": [2.17], "O14–Ru(s)": [2.16, 2.16]}, "own_bonds_Å": {"C1–C2": 1.4, "C2–C3": 1.48, "C3–C4": 1.45, "C4–C5": 1.35, "C3–C6": 1.49, "C6–C8": 1.44, "C8–C10": 1.44, "C10–C11": 1.46, "C10–O14": 1.34}, "bader_charge_e": -2.09, "bader_charges_e": {"C1": -0.51, "C2": -0.26, "C3": 0.02, "C4": -0.34, "C5": -0.33, "C6": -0.09, "C8": -0.1, "C10": 0.55, "C11": -0.18, "O14": -1.04}, "work_function_eV": {"clean": 5.2, "with_it": 4.86}, "d_band_centre_of_the_bonded_atoms_when_clean_eV": -1.38, "largest_move_of_a_slab_atom_Å": 0.18, "wavenumbers_cm-1": "149 182 222 269 291 321 327 335 343 375 382 397 438 453 480 515 541 553 583 597 655 685 717 795 825 888 950 979 1013 1063 1161 1222 1256 1305 1366 1385 1426 1527 2842 3032 3039 3050", "poses_and_their_eV_above_it_on_the_structures_mesh": [["C to 4 Ru; C to 2 Ru (×2); C to 1 Ru (×4); C to 3 Ru; O to 2 Ru", 0.0], ["C to 4 Ru (×2); C to 2 Ru (×2); C to 1 Ru (×4); O to 1 Ru", 0.22], ["C to 3 Ru (×2); C to 1 Ru (×5); C to 2 Ru; C to 4 Ru; O to 1 Ru", 0.25], ["C to 4 Ru (×2); C to 3 Ru; C to 1 Ru (×5); C to 2 Ru; O to 1 Ru", 0.27]], "structure_Å": "C1 0.00 0.00 0.95; C2 1.00 0.81 1.49; C3 2.37 0.32 1.80; C4 3.54 1.12 1.52; C5 4.77 1.66 1.38; C6 2.40 -1.14 2.14; H7 1.44 -1.44 2.56; C8 3.37 -2.18 2.28; H9 2.98 -3.07 2.79; C10 4.73 -2.35 1.83; C11 5.37 -3.66 1.86; H12 4.85 -4.44 2.43; H13 6.44 -3.61 2.14; O14 5.52 -1.30 1.53; Ru(s) 2.00 0.33 -0.34; Ru(s) 0.20 -1.74 -0.23; Ru(s) 0.02 2.09 0.14; Ru(s) -1.84 -0.08 0.07; Ru(s) 3.71 2.44 -0.28; Ru(s) 4.61 -0.04 0.03; Ru(s) 6.31 2.10 0.12; Ru(s) 2.79 -2.17 0.17; Ru(s) 4.88 -3.83 -0.25; Ru(s) 6.61 -1.71 -0.29"}, "run_times": ["a search for a fragment's poses with the learned potential PET-MAD (110 atoms): 1,716 s on 16 vCPUs (Intel Xeon).", "relaxations with a learned potential, and not DFT (110 atoms): 25 s on one shared H100.", "rev-vdW-DF2 relaxation of a slab, 5 runs (96 to 110 atoms): 107 to 902 s each on 16 vCPUs (AMD EPYC, Intel Xeon).", "rev-vdW-DF2 single point on a slab, with a search for lower electronic states, 3 runs (96 to 110 atoms): 80 to 1,121 s each on 16 vCPUs (Intel Xeon).", "r²SCAN+rVV10 single point on a slab, with a search for lower electronic states, 2 runs (96 to 110 atoms): 275 to 357 s each on 16 vCPUs (AMD EPYC, Intel Xeon).", "optB88-vdW single point on a slab, with a search for lower electronic states, 2 runs (96 to 110 atoms): 49 to 55 s each on 16 vCPUs (AMD EPYC).", "RPBE single point on a slab, with a search for lower electronic states, 2 runs (96 to 110 atoms): 49 to 194 s each on 16 vCPUs (AMD EPYC, Intel Xeon).", "rev-vdW-DF2 force constants of an adsorbate by finite differences in the DFT code, 3 runs (110 atoms): 1,096 to 1,784 s each on 16 vCPUs (AMD EPYC, Intel Xeon)."]}